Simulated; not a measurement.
{"formula": "Au", "space_group": "Fm-3m", "property": "dilute substitutional solute", "of": {"solute": "Mo"}, "method": {"name": "r²SCAN supercell, relaxed in a fixed cell and corrected for its strain", "program": "dft", "known_error": "In pure non-magnetic metals, plain r²SCAN missed 22 measured heats of solution by 0.13 eV on average and up to 0.5, 32 changes of volume by 0.6 Å³ and up to 3.8, with transition metals' the worst, and 18 bindings with a vacancy by 0.07 eV and up to 0.2, and all three heats at saturation were 0.3 to 0.7 eV too high."}, "notes": ["One atom of Mo took the place of one of Au in a supercell of 48 atoms that repeats every 10.1 Å, and the atoms were relaxed in the fixed cell.", "No site between the atoms was calculated. Each relaxation kept its starting symmetry, so a lower form with less would have been missed. Zero-point motion and the entropy of vibrations are left out.", "The values leave out spin–orbit coupling."], "caution": "Some of these results are doubtful; see the notes after them.", "values": {"replaces": "Au", "heat_of_solution_from_its_element_eV": 1.28, "heat_of_solution_at_saturation_eV": 1.28, "change_of_volume_Å3_per_solute_atom": -0.1, "solute_moment_μB": 2.3, "strongest_binding_with_a_neighbouring_vacancy_eV": -0.16}, "structure": {"cell": {"a": 4.124}, "sites": [["Au", "4a", 0, 0, 0]], "relaxed_in": "r²SCAN", "starting_structure": "a measured one from the Crystallography Open Database"}, "ground_state": {"method": "r²SCAN", "program": "dft", "energy_above_hull_meV_per_atom": 0, "magnetic_order": "none"}, "notes_on_the_results": {"notes": ["Its heat of solution is 1.28 eV, counted from bcc Mo (space group Im-3m). None of the compounds of Mo that were calculated would form first, so the heat at saturation is the same. The higher that is, the less dissolves.", "Relaxing moves the nearest atoms: 12 Au by 0.02 Å inwards on average. By the cell's stress and the host's bulk modulus, each atom of Mo would hardly change the crystal's volume, by −0.1 Å³. The Mo has a moment of 2.32 μB. A real solute's may fluctuate or be screened, which this calculation can't show, and its size and heat depend on it. The cell has a net moment of 2.97 μB, along the solute's.", "Its binding energy with a vacancy of Au at 2.92 Å is −0.16 eV, so they repel. There the Mo moves 0.02 Å towards the empty site. That is counted from the solute and the vacancy in cells of their own, with every cell corrected for its strain.", "With the vacancy, the cell has a net moment of 3.2 μB, which the real crystal may lack, and the binding energy is that of this magnetic state."]}, "run_times": {"this_property": ["Choice of a supercell: 2 s on 16 vCPUs (AMD EPYC).", "r²SCAN single point, 3 runs (1 atom, 8,640 k-points): 40 to 45 s each on 4 vCPUs (AMD EPYC), summing to 2.2 min.", "r²SCAN single point, 4 runs: from 74 s (48 atoms, 3×3×3 k-mesh, spin-polarised) to 6.5 min (48 atoms, 180 k-points, spin-polarised) on 16 vCPUs (AMD EPYC), summing to 14 min.", "r²SCAN single point (47 atoms, 180 k-points, spin-polarised): 6.8 min on 32 vCPUs (AMD EPYC).", "r²SCAN relaxation in a fixed cell, 8 runs (3×3×3 k-mesh): from 43 s (48 atoms, 3 steps) to 3.7 min (47 atoms, spin-polarised, 4 steps) on 16 vCPUs (AMD EPYC), summing to 13 min.", "Together these used 11 vCPU-hours.", "Its runs, timed or not, include those on the perfect crystal, but not any shared ones behind its elements' energies and its competing phases."]}}